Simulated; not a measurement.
{"formula": "MgFe3Ru3P4", "space_group": "P-6m2", "property": "plasma frequency and Fermi velocity", "method": {"name": "r²SCAN", "program": "The DFT code and BoltzTraP2 26.3.1", "known_error": "In our tests on 28 metals, its plasma frequencies missed the measured ones by 13% in the median and were mostly too high, most of all in the magnets Fe and FeSn, at 1.7 and 2.6 times the measured."}, "notes": ["BoltzTraP2 interpolated the bands from 882 irreducible k-points. The sums over the Fermi surface are at 300 K, without spin–orbit coupling, averaged over magnetic domains. The plasma frequency is Drude's, unscreened. All electrons are taken to have one mean free path λ, which isn't calculated. Correlations that make electrons heavier are left out.", "These are the figures of the magnetic order that is given, and can change much with that order.", "The remaining notes are on the crystal's structure and ground state.", "r²SCAN puts the magnetic metals Cr, Fe and Co too low in energy beside many of their compounds, so one that has been made can seem unstable, most of all where that element is among its competing phases.", "r²SCAN can give a metal moments that are too large, or that the real one lacks, and can choose the wrong order."], "structure": {"cell": {"a": 7.034, "c": 3.345}, "sites": [["Mg", "1a", 0, 0, 0], ["Fe", "3j", 0.547, 0.453, 0], ["Ru", "3k", 0.1972, 0.8028, 0.5], ["P", "1c", "1/3", "2/3", 0], ["P", "3k", 0.8192, 0.1808, 0.5]], "relaxed_in": "r²SCAN", "starting_structure": "a calculated one from the Open Quantum Materials Database"}, "values": {"plasma_frequency_eV": 1.74, "rms_fermi_velocity_1e5_m_per_s": 1.99, "resistivity_times_mean_free_path_1e-16_ohm_m2": 35.5, "lowest_plasma_frequency_eV": 1.55, "highest_plasma_frequency_eV": 2.06, "resistivity_times_mean_free_path_along_best_axis_1e-16_ohm_m2": 24.5, "resistivity_times_mean_free_path_along_worst_axis_1e-16_ohm_m2": 45.8}, "ground_state": {"method": "r²SCAN", "program": "dft", "energy_above_hull_meV_per_atom": 17, "magnetic_order": "antiferromagnetic"}, "notes_on_the_results": {"notes": ["The plasma frequency is 1.55 eV in the ab plane and 2.06 along c, with a root mean square of 1.74. On their own k-mesh, these sums have 0.38 states per eV and atom at the Fermi level.", "The resistivity times λ is 45.8 × 10⁻¹⁶ Ω m² in the ab plane and 24.5 along c, with a harmonic mean of 35.5."]}, "run_times": {"this_property": ["r²SCAN single point with band energies, 9 runs (22 atoms, 384 k-points, spin-polarised): from 61 s (bands at 60 k-points) to 4.0 min (bands at 348 k-points) on 16 vCPUs (AMD EPYC), summing to 21 min.", "BoltzTraP2, band interpolation and Boltzmann transport, 4 runs (22 atoms, 20 bands): from 6 s (60 irreducible k-points) to 13 s (882 irreducible k-points) on 4 vCPUs (AMD EPYC), summing to 32 s.", "Together these used 5.7 vCPU-hours."]}}